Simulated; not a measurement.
{"formula": "LaBO3", "space_group": "Pnma", "property": "lattice thermal conductivity", "of": {"temperature_K": 600}, "method": {"name": "the phonons' Boltzmann equation with three-phonon, four-phonon and isotope scattering, and wave-like tunnelling between branches, on forces from r²SCAN", "program": "The DFT code, phono3py 4.13 and FourPhonon 1.3, with our own scripts for the force constants", "known_error": "In our test of r²SCAN near 300 K on 7 crystals with such strongly damped phonons, it was typically a factor of 1.4 from the measured value, and mostly too low."}, "notes": ["The conductivity is a mean over directions, for the perfect lattice as it is at 0 K, whether or not that survives to this temperature.", "The force constants were fitted to the forces in 70 randomly displaced supercells, with Born charges found by perturbation theory with r²SCAN.", "The strongest bonds set the cubic forces' share, which says little of a loosely held atom.", "The carriers' medians are weighted by the heat that each mode carries, and that of the free path needn't be the product of the other two. These medians follow whichever modes still carry the heat, so more scattering can raise them.", "Branches are counted from the lowest at each wavevector.", "The phonons' mesh has 315 wavevectors, and a listed mode's share of the heat is that of all its equivalent wavevectors together. The modes nearest Γ also stand for the longer waves that the mesh misses, so their shares, and those of the lowest frequencies, depend on the mesh.", "Tunnelling between branches is in the conductivity, and is left out of the shares of the heat and of the medians.", "The grains' walls are taken to scatter every phonon. The values by axis within one grain have the bulk crystal's tunnelling.", "An element's sites are numbered in the order in which the structure lists them.", "Wavevectors q are in the reciprocal axes of the conventional cell.", "The remaining notes are on the crystal's structure and ground state.", "The gap in r²SCAN is typically 20 to 30% too narrow, by our tests."], "caution": "Some of these results are doubtful; see the notes after them.", "values": {"conductivity_W_per_m_K": 2.2, "conductivity_by_axis_W_per_m_K": {"a": 2.2, "b": 2.2, "c": 2.3}, "isotopically_pure_conductivity_W_per_m_K": 2.4, "conductivity_in_100_nm_grains_W_per_m_K": 2.0, "conductivity_by_axis_within_one_100_nm_grain_W_per_m_K": {"a": 1.9, "b": 2.0, "c": 2.0}, "frequency_below_which_heat_is_carried_in_100_nm_grains_cm-1": {"50%": 77, "90%": 262}, "percent_of_heat_by_the_lowest_three_branches_in_100_nm_grains": 58, "lattice_thermal_diffusivity_mm2_per_s": 0.78, "isochoric_heat_capacity_MJ_per_m3_K": 2.87, "heat_carriers": {"median_free_path_nm": 7.1, "median_speed_km_per_s": 2.8, "median_lifetime_ps": 2.4, "percent_of_heat_capacity_that_carries_half_the_heat": 1.1}, "frequency_below_which_heat_is_carried_cm-1": {"50%": 67, "90%": 245}, "percent_of_heat_by_frequency_cm-1": {"0 to 100": 67, "100 to 200": 18, "200 to 300": 8, "300 to 400": 1, "400 to 500": 0, "500 to 600": 1, "600 to 700": 1, "700 to 800": 3, "over 800": 2}, "percent_of_heat_by_branch": {"1": 21, "2": 21, "3": 21, "4": 2, "5": 4, "6": 2, "7 to 60": 29}, "modes_that_carry_the_most_heat": [{"branch": 3, "at": "q = (1/7, 0, 0)", "equivalent_wavevectors": 2, "frequency_cm-1": 40, "speed_km_per_s": 4.9, "lifetime_ps": 19, "percent_of_heat": 5.2}, {"branch": 3, "at": "q = (0, 0, 1/5)", "equivalent_wavevectors": 2, "frequency_cm-1": 46, "speed_km_per_s": 5.7, "lifetime_ps": 7.3, "percent_of_heat": 2.6}, {"branch": 2, "at": "q = (0, 1/9, 0)", "equivalent_wavevectors": 2, "frequency_cm-1": 25, "speed_km_per_s": 3.5, "lifetime_ps": 18, "percent_of_heat": 2.1}, {"branch": 1, "at": "q = (1/7, 1/9, 0)", "equivalent_wavevectors": 4, "frequency_cm-1": 34, "speed_km_per_s": 3.0, "lifetime_ps": 12, "percent_of_heat": 2.0}, {"branch": 3, "at": "q = (1/7, 0, 1/5)", "equivalent_wavevectors": 4, "frequency_cm-1": 66, "speed_km_per_s": 5.4, "lifetime_ps": 3.5, "percent_of_heat": 2.0}, {"branch": 3, "at": "q = (0, 1/9, 1/5)", "equivalent_wavevectors": 4, "frequency_cm-1": 67, "speed_km_per_s": 5.9, "lifetime_ps": 3.0, "percent_of_heat": 1.9}, {"branch": 3, "at": "q = (1/7, 1/9, 1/5)", "equivalent_wavevectors": 8, "frequency_cm-1": 78, "speed_km_per_s": 5.3, "lifetime_ps": 2.0, "percent_of_heat": 1.9}, {"branch": 3, "at": "q = (0, 1/9, 0)", "equivalent_wavevectors": 2, "frequency_cm-1": 49, "speed_km_per_s": 6.3, "lifetime_ps": 4.7, "percent_of_heat": 1.8}], "heat_capacity_weighted_anharmonic_linewidth_percent_of_frequency": 4.8, "cubic_forces_at_classical_thermal_displacements_percent_of_harmonic": 19, "four_phonon_percent_of_heat_carrying_phonons_scattering": 13, "tunnelling_percent_of_conductivity": 19}, "structure": {"cell": {"a": 5.864, "b": 5.116, "c": 8.266}, "sites": [["La", "4c", 0.2436, 0.25, 0.0845], ["B", "4c", 0.0825, 0.25, 0.7395], ["O", "4c", 0.0958, 0.25, 0.5742], ["O", "8d", 0.0869, 0.0183, 0.8236]], "relaxed_in": "r²SCAN", "starting_structure": "a measured one from the Crystallography Open Database"}, "ground_state": {"method": "r²SCAN", "program": "dft", "energy_above_hull_meV_per_atom": 0, "magnetic_order": "none"}, "notes_on_the_results": {"notes": ["The conductivity would be 15% higher without four-phonon scattering, and unchanged in the relaxation-time approximation.", "Our own correction for the longest sound waves, which phono3py's mesh samples poorly, gives 12% of the conductivity.", "Tunnelling isn't calculated again for the mean values without four-phonon scattering, with one isotope of each element and in grains, but is held at 0.43 W/(m K).", "By the fitted force constants, the lowest optical mode at Γ is 102 cm⁻¹, moving the atoms mostly along b, with 99% of its kinetic energy on La; and the lowest mode of the waves that double the cell, at q = (0, 0, 1/2), is 65 cm⁻¹, moving the atoms mostly along b, with 77% of its kinetic energy on La and 19% on O (14% on O2).", "At 600 K its phonons are strongly damped. Heat then also shifts their frequencies, which is left out, and can change the value by a third or more.", "A separate calculation of its harmonic spectrum, by frozen waves, found no imaginary mode at its own wavevectors."]}, "run_times": {"this_property": ["Drawing of randomly displaced supercells: 2 s on 4 vCPUs (AMD EPYC).", "r²SCAN single point, 70 runs: from 8 s (60 atoms, 6 k-points) to 31 s (100 atoms, 2×2×2 k-mesh) on 16 vCPUs (AMD EPYC), summing to 17 min.", "r²SCAN single point, 4 runs (80 atoms, 3 k-points): 25 to 27 s each on 4 vCPUs (AMD EPYC), summing to 1.7 min.", "r²SCAN DFPT permittivity and Born charges with their ground state (20 atoms, 36 k-points, further k-points of its own for the field's response): 15 s on 16 vCPUs (AMD EPYC).", "phono3py and FourPhonon, phonon Boltzmann transport with three-phonon scattering and randomly sampled four-phonon processes, after a fit of force constants to given forces (20 atoms, 315 three-phonon q-points): 5.6 min on 16 vCPUs (AMD EPYC).", "Together these used 6.3 vCPU-hours."]}}